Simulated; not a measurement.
{"formula": "ZrMn3P2", "space_group": "C2/m", "property": "Bader charges", "method": {"name": "r²SCAN, with Bader's analysis of the density", "program": "our DFT code", "known_error": "In our tests on over 100 crystals, our DFT code's and VASP's mean charges of an element differed by 0.01 e in the median, and by about 0.3 e at most, in perchlorates, where our DFT code's match a calculation with all the electrons."}, "notes": ["Sites are numbered by element in the order of the structure's list, and are given only where an element's atoms differ by 0.05 e or more.", "A Bader charge is not an oxidation state: in a salt it's usually smaller, and in an alloy it also counts how the atoms share the space.", "Our own script averages the atoms' charges, and gives any maximum of the density on a bond between two like atoms of a non-metal or metalloid to those atoms.", "Electrons between the atoms, as in an electride, count as an atom's unless the density has a maximum there.", "The remaining notes are on the crystal's structure and ground state.", "r²SCAN can give a metal moments that are too large, or that the real one lacks, and can choose the wrong order."], "values": {"mean_charges_e": {"Zr": 1.62, "Mn": 0.39, "P": -1.39}, "charges_of_unlike_sites_e": {"Zr1": 1.57, "Zr2": 1.64, "Mn1": 0.3, "Mn2": 0.34, "Mn3": 0.4, "Mn4": 0.5, "Mn5": 0.35, "P1": -1.4, "P2": -1.31, "P3": -1.46}, "mean_basin_volumes_Å3": {"Zr": 13.9, "Mn": 11.0, "P": 17.2}}, "structure": {"cell": {"a": 15.359, "b": 3.556, "c": 9.332, "beta": 106.53}, "sites": [["Zr", "2a", 0, 0, 0], ["Zr", "4i", 0.1511, 0, 0.6991], ["Mn", "2d", 0, 0.5, 0.5], ["Mn", "4i", 0.0449, 0, 0.3477], ["Mn", "4i", 0.2139, 0, 0.4006], ["Mn", "4i", 0.3211, 0, 0.0296], ["Mn", "4i", 0.38, 0, 0.7874], ["P", "4i", 0.2028, 0, 0.1482], ["P", "4i", 0.3596, 0, 0.5278], ["P", "4i", 0.4595, 0, 0.2086]], "relaxed_in": "r²SCAN", "starting_structure": "a calculated one from the Alexandria database"}, "ground_state": {"method": "r²SCAN", "program": "our DFT code", "energy_above_hull_meV_per_atom": 68, "magnetic_order": "ferrimagnetic"}, "run_times": {"this_property": ["Our DFT code, r²SCAN single point with Bader charges (18 atoms, 432 k-points, spin-polarised): 3.1 min on 16 vCPUs (Intel Xeon)."]}}